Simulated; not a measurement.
{"formula": "C6H10O3", "space_group": "P3_2", "property": "orbital make-up of the electronic states", "method": {"name": "r²SCAN+rVV10, with Löwdin's projections of the states", "program": "our DFT code", "known_error": "In our tests on 61 crystals, our DFT code and VASP agreed within 0.05 eV on a centre and 1 point on a share nine times in ten, but another choice of orbitals often changes a share by 10 to 60% of itself, and typically moves a centre by 0.1 eV, or by 0.3 for an early metal's d and 0.7 for a metal's p."}, "notes": ["Our DFT code projects the states on free atoms' orbitals, made orthogonal by Löwdin's method, and our own script averages over energy, so counts and shares are approximate.", "A shell's centre is the mean energy of the middle 80% of its filled states, over all its element's atoms, and its marks are the means around their 10% and 90% points. Its count includes its share of the bonds, so a formally empty shell has one too.", "Energies are from the valence-band top, and states are counted down to −12 eV. A shell may have gaps between its marks, so its centre is a mean and needn't be a level. Weight in a distant band can pull a mark far out, and the centre too.", "The shares of the highest filled and the lowest empty state are means over any states that are degenerate with them. Those within 0.3 eV can differ, since a flatter band nearby can outweigh that state.", "The rest of the states lies in shells that aren't named, such as most elements' outer s, or in no orbital, as between the atoms.", "The remaining notes are on the crystal's structure and ground state.", "In a crystal of molecules, the gap in r²SCAN+rVV10 was typically 35 to 45% narrower than by G₀W₀ in our tests."], "caution": "Some of these results are doubtful; see the notes after them.", "structure": {"cell": {"a": 9.548, "c": 5.949}, "sites": [["C", "3a", 0.0057, 0.3481, 0], ["C", "3a", 0.0765, 0.4923, 0.8393], ["C", "3a", 0.1157, 0.3816, 0.2017], ["C", "3a", 0.2295, 0.0395, 0.2041], ["C", "3a", 0.3524, 0.1962, 0.0937], ["C", "3a", 0.4686, 0.1648, 0.4078], ["H", "3a", 0.0363, 0.8421, 0.1196], ["H", "3a", 0.0699, 0.2785, 0.3162], ["H", "3a", 0.0899, 0.5994, 0.9256], ["H", "3a", 0.126, 0.4844, 0.2969], ["H", "3a", 0.1951, 0.518, 0.7797], ["H", "3a", 0.1645, 0.0715, 0.3297], ["H", "3a", 0.1761, 0.7628, 0.4805], ["H", "3a", 0.4253, 0.2057, 0.5496], ["H", "3a", 0.4705, 0.0003, 0.0256], ["H", "3a", 0.5866, 0.1801, 0.4454], ["O", "3a", 0.0655, 0.1902, 0.7083], ["O", "3a", 0.3395, 0.2541, 0.9184], ["O", "3a", 0.4873, 0.2683, 0.215]], "relaxed_in": "r²SCAN+rVV10", "starting_structure": "a measured one from the Crystallography Open Database"}, "values": {"filled_shells": {"C 2p": {"electrons_per_atom": 2.7, "centre_eV": -4.3, "lower_mark_eV": -8.4, "upper_mark_eV": -1.5}, "H 1s": {"electrons_per_atom": 0.7, "centre_eV": -4.9, "lower_mark_eV": -11.0, "upper_mark_eV": -1.7}, "O 2p": {"electrons_per_atom": 4.6, "centre_eV": -3.54, "lower_mark_eV": -7.8, "upper_mark_eV": -0.4}}, "shares_within_0.3_eV_of_the_valence_band_top_percent": {"O 2p": 63, "C 2p": 26, "H 1s": 8, "the rest": 3}, "shares_within_0.3_eV_of_the_conduction_band_bottom_percent": {"C 2p": 54, "O 2p": 33, "H 1s": 7, "the rest": 7}, "shares_of_the_highest_filled_state_percent": {"O 2p": 59, "C 2p": 32, "H 1s": 6, "the rest": 3}, "shares_of_the_lowest_empty_state_percent": {"C 2p": 49, "O 2p": 29, "H 1s": 13, "the rest": 9}}, "ground_state": {"method": "r²SCAN+rVV10", "program": "our DFT code", "energy_above_hull_meV_per_atom": 152, "magnetic_order": "none"}, "notes_on_the_results": {"notes": ["What a shell has below the lowest energy that is counted, as in the 2s bands of N, O and F, is left out, so its count can be short. That limit may run through a band here, so the marks and centres of H 1s may depend on it.", "The remaining notes are on the crystal's structure and ground state.", "Its volume ends 6% smaller than in the measured structure from which it began. The calculation leaves out thermal and zero-point expansion.", "Another structure of this formula, a measured one (COD 1564307) in space group P2_1/c, made of separate C₆H₁₀O₃ molecules whose atoms are bonded differently, lies 21 meV per atom below the crystal."]}, "run_times": {"this_property": ["Our DFT code, r²SCAN+rVV10 single point with density of states (57 atoms, 45 k-points, 490-point k-mesh for the density of states): 2.7 min on 16 vCPUs (Intel Xeon)."]}}